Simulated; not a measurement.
{"formula": "CrAg3Au12", "space_group": "P4/mmm", "property": "Mössbauer parameters", "of": {"nucleus": "197Au"}, "method": {"name": "r²SCAN", "program": "dft", "known_error": "Those of linear gold(I) were 11 to 38% too small, and those of square-planar gold(III) up to 1.9 mm/s off, most of all where the measured one is near zero. These runs use the DFT code's usual PAW data, as the ground state did."}, "notes": ["The hyperfine field rests on the calculated magnetic order, leaves out its orbital and dipolar parts, which can be as large, and isn't given as a value. It has hardly been tested at this nucleus, and may be several times off.", "Spin–orbit coupling is left out, which can move the gradients at and beside Au. In our tests it moved some heavy elements' by next to nothing, and Bi's in Bi₂Se₃ by over half.", "The gradients are those of the magnetic state, whose order, uneven filling of the orbitals or slight distortion can give a site a gradient or an asymmetry that the structure's symmetry forbids.", "The remaining notes are on the crystal's structure and ground state.", "r²SCAN puts the magnetic metals Cr, Fe and Co too low in energy beside many of their compounds, so one that has been made can seem unstable, most of all where that element is among its competing phases.", "r²SCAN can give a metal moments that are too large, or that the real one lacks, and can choose the wrong order."], "caution": "Some of these results are doubtful; see the notes after them.", "structure": {"cell": {"a": 4.11, "c": 16.427}, "sites": [["Cr", "1a", 0, 0, 0], ["Ag", "1b", 0, 0, 0.5], ["Ag", "2g", 0, 0, 0.249], ["Au", "1c", 0.5, 0.5, 0], ["Au", "1d", 0.5, 0.5, 0.5], ["Au", "2h", 0.5, 0.5, 0.2485], ["Au", "4i", 0, 0.5, 0.1222], ["Au", "4i", 0, 0.5, 0.3743]], "relaxed_in": "r²SCAN", "starting_structure": "a calculated one from the Alexandria database"}, "values": {"sites": {"Au1": {"isomer_shift_mm_per_s": null, "quadrupole_splitting_mm_per_s": -0.48, "Vzz_1e21_V_per_m2": -4.54, "asymmetry": 0, "Vzz_axis": "along c", "contact_hyperfine_field_T": null}, "Au2": {"isomer_shift_mm_per_s": null, "quadrupole_splitting_mm_per_s": -0.42, "Vzz_1e21_V_per_m2": -3.99, "asymmetry": 0, "Vzz_axis": "along c", "contact_hyperfine_field_T": null}, "Au3": {"isomer_shift_mm_per_s": null, "quadrupole_splitting_mm_per_s": -0.33, "Vzz_1e21_V_per_m2": -3.11, "asymmetry": 0, "Vzz_axis": "along c", "contact_hyperfine_field_T": null}, "Au4": {"isomer_shift_mm_per_s": null, "quadrupole_splitting_mm_per_s": -0.4, "Vzz_1e21_V_per_m2": -3.79, "asymmetry": 0.0, "Vzz_axis": "at right angles to c", "contact_hyperfine_field_T": null}, "Au5": {"isomer_shift_mm_per_s": null, "quadrupole_splitting_mm_per_s": -0.41, "Vzz_1e21_V_per_m2": -3.89, "asymmetry": 0.19, "Vzz_axis": "at right angles to c", "contact_hyperfine_field_T": null}}}, "ground_state": {"method": "r²SCAN", "program": "dft", "energy_above_hull_meV_per_atom": 7, "magnetic_order": "ferromagnetic", "kind_of_order_is_decided_in_this_method": false}, "notes_on_the_results": {"notes": ["The parameters are for atoms at rest. Velocities are for the γ ray of 77.3 keV. The splitting has the sign of eQVzz, for the ground level's tabulated quadrupole moment Q of +547 mb (Stone, IAEA, INDC(NDS)-0833, 2021). A site's number counts its element's sites in the structure's order.", "At Au1 the isomer shift comes out as +0.79 mm/s.", "At Au1 the calculation gives a contact hyperfine field of −88.5 T, counted as positive along the crystal's net spin moment.", "At Au2 the isomer shift comes out as −0.15 mm/s.", "At Au2, a coarser mesh of k-points changes the quadrupole splitting by 0.06 mm/s.", "At Au2 the calculation gives a contact hyperfine field of +13.0 T, counted as positive along the crystal's net spin moment.", "At Au3 the isomer shift comes out as −0.08 mm/s.", "At Au3, a coarser mesh of k-points changes the quadrupole splitting by 0.04 mm/s.", "At Au3 the calculation gives a contact hyperfine field of +10.3 T, counted as positive along the crystal's net spin moment.", "At Au4 the isomer shift comes out as +0.50 mm/s.", "At Au4, a coarser mesh of k-points changes the quadrupole splitting by 0.07 mm/s.", "At Au4 the calculation gives a contact hyperfine field of −40.7 T, counted as positive along the crystal's net spin moment.", "At Au5 the isomer shift comes out as −0.17 mm/s.", "At Au5, a coarser mesh of k-points changes the quadrupole splitting by 0.07 mm/s.", "At Au5 the calculation gives a contact hyperfine field of +6.3 T, counted as positive along the crystal's net spin moment.", "By Löwdin's projections in the DFT code, Au1's d orbitals hold 9.73 electrons, and dxy + dx²−y² − (dxz + dyz)/2 − dz² is 0.00, with z along the axis of Vzz; Au2's d orbitals hold 9.79 electrons, and dxy + dx²−y² − (dxz + dyz)/2 − dz² is +0.01, with z along the axis of Vzz; Au5's d orbitals hold 9.78 electrons, and dxy + dx²−y² − (dxz + dyz)/2 − dz² is +0.01, with z along the axis of Vzz. These counts move charge from anions to cations, so they compare only between sites with like neighbours, and to about 0.03 electron. A positive imbalance makes Vzz more positive, but uneven p orbitals, which aren't counted, often outweigh it.", "The isomer shift is against a source in Pt, from the density at the nucleus by a straight line that is fitted to the measured shifts of 12 sites. It misses those by nearly a fifth of their range, so the shift isn't given as a value.", "The remaining notes are on the crystal's structure and ground state.", "The magnetic order is undecided, since the lowest states are too close to rank with confidence."]}, "run_times": {"this_property": ["r²SCAN single point with electric field gradients (16 atoms, 676 k-points, spin-polarised): 80 s on 16 vCPUs (Intel Xeon).", "r²SCAN single point with electric field gradients on a coarser k-mesh as a check (16 atoms, 324 k-points, spin-polarised): 1.7 min on 4 vCPUs (Intel Xeon).", "r²SCAN single point (16 atoms, 784 k-points, spin-polarised): 1.8 min on 16 vCPUs (AMD EPYC).", "Together these used 56 vCPU-minutes."]}}